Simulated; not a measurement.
{"formula": "LaCuSn", "space_group": "P6_3/mmc", "property": "Seebeck coefficient against doping and temperature", "of": {"carriers": "electrons"}, "method": {"name": "Boltzmann equation at a constant relaxation time, on HSE06's bands with spin–orbit coupling, as our own script fitted them to its levels and r²SCAN's", "program": "The DFT code and BoltzTraP2 26.3.1", "known_error": "In our tests on five undoped semimetals at 300 K, it had the wrong sign in two, and missed the measured coefficients by 8 to 79 μV/K, while it gave another, Fe₂VAl, a false gap of about 1 eV. In later tests with the DFT code on ScAs and WSi₂, whose bands overlap by over 1 eV, it had the right signs, and missed their small coefficients by up to 7 μV/K. Our only test on a doped crystal whose bands overlap by over 0.1 eV in r²SCAN was Cu₃SbSe₄, which is really a semiconductor, and there it missed measured coefficients by up to 370 μV/K. Our checks add no k-points between the lines that a note describes, so a value can occasionally be off by several times what they show, above all where many bands cross near an edge, as in a supercell."}, "notes": ["Each mass is that of one parabolic band with as many electrons and the same conductivity or Seebeck coefficient. Those are of the electrons alone, and count the undoped crystal's own among them.", "The values without an axis are for grains of all orientations side by side.", "While one sign of carrier conducts, the coefficient depends on how the relaxation time changes with energy, and not on its length. The second set of values has scattering in proportion to the density of states, which in doped crystals missed measurements by more, nearly always falling short, and sometimes had the wrong sign. Among undoped semimetals it had the measured sign in CoSi, NbP, NbAs, TaAs and ScAs, but on r²SCAN's bands not in Fe₂VAl.", "Doping only moves the Fermi level in the static crystal's bands, which is crude at 10²¹ per cm³. Phonon drag and polarons are left out, and whether the crystal can be so doped or so heated isn't calculated."], "caution": "Some of these results are doubtful; see the notes after them.", "structure": {"cell": {"a": 4.559, "c": 8.394}, "sites": [["La", "2a", 0, 0, 0], ["Cu", "2c", "1/3", "2/3", 0.25], ["Sn", "2d", "1/3", "2/3", 0.75]], "relaxed_in": "r²SCAN", "starting_structure": "a calculated one from the Materials Project"}, "values": {"net_doping_per_cm3": [1e+18, 1e+19, 1e+20, 1e+21], "seebeck_coefficient_microvolt_per_K": {"300 K": [-11, -11, -11, -10], "600 K": [-19, -19, -20, -21], "900 K": [-24, -24, -25, -31]}, "seebeck_coefficient_with_scattering_by_density_of_states_microvolt_per_K": {"300 K": [4, 4, 4, 24], "600 K": [13, 13, 14, 37], "900 K": [22, 23, 24, 41]}, "seebeck_coefficient_by_axis_microvolt_per_K": {"a": {"300 K": [-14, -14, -14, -10], "600 K": [-24, -24, -24, -19], "900 K": [-29, -29, -29, -27]}, "c": {"300 K": [9, 9, 9, -8], "600 K": [13, 13, 10, -35], "900 K": [5, 5, 0, -55]}}, "conductivity_over_relaxation_time_1e18_per_ohm_m_s": {"300 K": [110, 110, 110, 140], "600 K": [110, 110, 110, 130], "900 K": [110, 110, 110, 130]}, "conductivity_over_relaxation_time_by_axis_1e18_per_ohm_m_s": {"a": {"300 K": [140, 140, 150, 180], "600 K": [140, 140, 150, 180], "900 K": [140, 140, 140, 170]}, "c": {"300 K": [42, 42, 41, 39], "600 K": [44, 44, 43, 44], "900 K": [49, 49, 48, 51]}}, "undoped_seebeck_coefficient_microvolt_per_K": {"300 K": -11, "600 K": -19, "900 K": -24}, "undoped_seebeck_coefficient_with_scattering_by_density_of_states_microvolt_per_K": {"300 K": 4, "600 K": 13, "900 K": 22}, "undoped_seebeck_coefficient_by_axis_microvolt_per_K": {"a": {"300 K": -14, "600 K": -24, "900 K": -29}, "c": {"300 K": 9, "600 K": 13, "900 K": 5}}, "undoped_conductivity_over_relaxation_time_1e18_per_ohm_m_s": {"300 K": 110, "600 K": 110, "900 K": 110}, "undoped_conductivity_over_relaxation_time_by_axis_1e18_per_ohm_m_s": {"a": {"300 K": 140, "600 K": 140, "900 K": 140}, "c": {"300 K": 42, "600 K": 44, "900 K": 49}}, "undoped_carriers_of_each_sign_per_cm3": {"300 K": 5.1e+20, "600 K": 5.4e+20, "900 K": 6.1e+20}, "fermi_level_above_the_conduction_band_bottom_eV": {"300 K": [0.25, 0.26, 0.27, 0.4], "600 K": [0.25, 0.25, 0.26, 0.38], "900 K": [0.23, 0.23, 0.24, 0.35]}, "conductivity_mass_in_electron_masses": {"300 K": [0.24, 0.24, 0.25, 0.35], "600 K": [0.26, 0.26, 0.27, 0.39], "900 K": [0.31, 0.31, 0.32, 0.44]}, "seebeck_mass_in_electron_masses": {"300 K": [0.76, 0.76, 0.76, 0.75], "600 K": [0.79, 0.79, 0.8, 0.88], "900 K": [0.88, 0.88, 0.89, 1.0]}, "highest_power_factor_over_relaxation_time_1e10_W_per_m_K2_s": {"300 K": 1.4, "600 K": 5.7, "900 K": 12}, "doping_at_that_power_factor_per_cm3": {"300 K": 3e+20, "600 K": 1e+21, "900 K": 1e+21}, "seebeck_coefficient_at_that_power_factor_microvolt_per_K": {"300 K": -11, "600 K": -21, "900 K": -31}, "overlap_of_these_bands_eV": 1.16}, "ground_state": {"method": "r²SCAN", "program": "dft", "energy_above_hull_meV_per_atom": 0, "magnetic_order": "none"}, "notes_on_the_results": {"notes": ["The bands are r²SCAN's, corrected by a fit to HSE06's own levels at 60 k-points. Near the edges the fit misses a point that is left out of it by about 16 meV, on average.", "The bands have an overlap of 1.16 eV, against an overlap of 0.80 eV in r²SCAN with spin–orbit coupling. A narrow gap or an overlap can change much with the method, and these results with it. HSE06 was made self-consistent on a thin k-mesh, which can widen a narrow gap by about 0.05 eV. HSE06 places f bands only roughly, so these results would be unreliable if the narrow f bands of La lay near a band edge, which this calculation doesn't tell.", "Within 0.3 eV of their bottom, the conduction bands have minima at M (3 valleys). Valleys with a barrier of under 15 meV between them count as one. Where two bands cross, the interpolation can make the crossing look like a valley.", "The sums count the calculated bands' states within 1.2 eV of the band edges, with BoltzTraP2's limit on the Fermi function's argument (fd._FD_XMAX) set to 60. For the second set, our script finds the mean squared velocity at each energy in bins of 0.005 meV, on up to eight randomly shifted k-meshes.", "BoltzTraP2 interpolated the bands from 2,772 k-points that symmetry leaves distinct, and misses further points in and around the overlap by about 1 meV. The crystal's lattice planes lie up to 8.4 Å apart, so each k-point near a band edge was put on a line of 20 across the zone, at right angles to those planes. As a check, the sums were repeated with lines of half as many, and with a Fourier series that is smoother from one line to the next, and on a coarser mesh of the interpolated bands, each time with other random shifts. That changes the given tables of Seebeck coefficients and conductivities by 2% or less, with a coefficient's size taken as at least 86 μV/K and at most 500.", "If the real crystal has a gap, even HSE06 may leave it too narrow or closed, since the structure was relaxed without one, which can move the bonds that set it.", "The undoped crystal's own electrons and holes change the coefficient by 10 μV/K or more up to 10²¹ per cm³ at 300 K, up to 10²¹ at 600 K and up to 10²¹ at 900 K, and the second set's often at heavier doping and lower temperature too. Those values hang on the overlap, and on giving electrons and holes the same relaxation time.", "The undoped values hang on the overlap, and the coefficient above all on the assumption that electrons and holes have the same relaxation time. At 300, 600 and 900 K the two sets disagree even in its sign, so the bands alone don't settle it.", "The highest power factor is sought among the dopings of 10¹⁷ to 10²¹ per cm³ that give the coefficient the carriers' own sign, and leave the Fermi level within 0.5 eV of the overlap. At 600 and 900 K it is still rising at one of those limits. At 300, 600 and 900 K its coefficient is under 100 μV/K in size, so the carriers' own conduction of heat would leave a poor thermoelectric.", "The remaining notes are on the crystal's structure and ground state.", "Learned potentials relaxed some other structures of this formula and put them higher, and DFT didn't calculate them, so one may still be lower."]}, "run_times": {"this_property": ["r²SCAN+SOC single point with band energies, 25 runs (6 atoms, 405 k-points): from 10 s (bands at 30 k-points) to 1.8 min (bands at 141 k-points) on 16 vCPUs, summing to 15 min.", "Gaussian-process model of a hybrid's correction to the bands, 4 runs: 1 to 2 s each on 4 vCPUs, summing to 7 s.", "HSE06+SOC single point with band energies, 3 runs (6 atoms, 32 k-points, light settings): from 7.0 min (bands at 16 k-points) to 9.2 min (bands at 20 k-points) on 16 vCPUs (AMD EPYC), summing to 23 min.", "BoltzTraP2, band interpolation and Boltzmann transport, 4 runs (6 atoms, 14 bands): from 2.5 min to 5.3 min (both of those: 2,772 irreducible k-points) on 4 vCPUs (AMD EPYC), summing to 16 min.", "BoltzTraP2, band interpolation and search for valleys (6 atoms, 14 bands, 668 irreducible k-points): 45 s on 4 vCPUs (AMD EPYC).", "Together these used 11 vCPU-hours."]}}